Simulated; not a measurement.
{"formula": "MoRh4Pt4", "space_group": "I4/mmm", "property": "relaxed structure and formation energy", "method": {"name": "r²SCAN", "program": "dft", "known_error": "On alloys and other crystals with few anions or none in our tests, it missed measured formation enthalpies by 0.05 eV per atom and volumes by 1.5% on average. Its competing phases and elements may have used any of our builds. Put on one zero, their energies agreed within 0.13 meV per atom in nine of ten, but about one magnetic run in fifty ended in another state."}, "notes": ["A learned potential took the relaxation's first steps, and DFT finished it. No distortion of lower symmetry was looked for, except any that an order of spins or orbitals brings, so the crystal may be unstable against one.", "The values with spin–orbit coupling rest on a further run, with no atom moved. All the others leave it out.", "The hull is built from a list of measured and predicted phases of these elements, in the same method. Most of those were relaxed by a learned potential and then loosely by DFT, which in a few left the potential's cell as it was.", "In our tests the cohesive energies of 22 transition metals missed by 0.4 eV per atom on average, and a compound carries its elements' errors in proportion.", "The states at the Fermi level are averaged over about 0.1 eV.", "The formation energy is relative to bcc Mo, fcc Rh and fcc Pt.", "Our list of phases has no other structure of this formula, so none was compared."], "values": {"formation_energy_eV_per_atom": -0.2, "energy_above_hull_meV_per_atom": 9, "cohesive_energy_eV_per_atom": 5.77, "band_gap_eV": 0.0, "states_at_fermi_level_per_eV_per_atom": 0.93, "unenhanced_sommerfeld_coefficient_mJ_per_K2_per_mol_of_atoms": 2.19, "density_g_per_cm3": 16.36, "volume_Å3_per_atom": 14.53, "magnetic_order": "none", "formation_energy_with_spin_orbit_eV_per_atom": -0.194, "band_gap_with_spin_orbit_eV": 0.0, "states_at_fermi_level_with_spin_orbit_per_eV_per_atom": 0.97, "dimensions_of_bonding": 3, "is_polar": false, "nearest_neighbours_Å": {"Pt–Pt": 2.69, "Mo–Rh": 2.72}, "neighbours": {"Mo": "4 Rh at 2.72 Å and 8 Pt at 2.72 Å [cuboctahedron]", "Rh": "1 Mo at 2.72 Å, 6 Pt (4 at 2.74 and 2 at 2.75 Å) and 5 Rh at 2.76 Å [cuboctahedron]", "Pt": "4 Pt (2 at 2.69 and 2 at 2.79 Å), 2 Mo at 2.72 Å and 6 Rh (4 at 2.74 and 2 at 2.75 Å) [cuboctahedron]"}, "shortest_distances_of_other_pairs_Å": {"Mo–Mo": 3.89}, "lowest_mixture_of_other_formulas": [{"formula": "MoRh2Pt6", "space_group": "P4_2/mnm", "share_of_atoms": 0.5, "formation_energy_eV_per_atom": -0.221, "structure_is_by_analogy": true}, {"formula": "MoRh6Pt2", "space_group": "Fmm2", "share_of_atoms": 0.5, "formation_energy_eV_per_atom": -0.197, "structure_is_from": "our own calculations"}], "energy_above_that_mixture_meV_per_atom": 9}, "structure": {"cell": {"a": 8.196, "c": 3.893}, "sites": [["Mo", "2a", 0, 0, 0], ["Rh", "8i", 0.3316, 0, 0], ["Pt", "8h", 0.336, 0.336, 0]], "relaxed_in": "r²SCAN", "before_relaxation": {"source": "a guess, made by putting other elements into another crystal's structure, and relaxing or resizing it with learned potentials", "space_group": "I4/mmm", "cell": {"a": 8.193, "c": 3.9}, "sites": [["Mo", "2a", 0, 0, 0], ["Rh", "8i", 0.3308, 0, 0], ["Pt", "8h", 0.3359, 0.3359, 0]]}}, "notes_on_the_results": {"notes": ["The relaxed crystal is itself among the listed phases, one built by analogy with a form of MoPd₄Pt₄.", "No lower state came from starting with parallel or opposed spins."]}, "run_times": {"relaxation_and_ground_state": ["The learned potential PET-MAD, first guess at the structure, which DFT may not use (9 atoms): 12 s on 4 vCPUs (AMD EPYC).", "r²SCAN single point, 13 runs (9 atoms): from 7 s (320 k-points, light settings) to 41 s (320 k-points, spin-polarised, light settings) on 4 vCPUs (AMD EPYC), summing to 4.3 min.", "r²SCAN single point, 5 runs (spin-polarised, light settings): from 9 s (18 atoms, 160 k-points) to 78 s (18 atoms, 180 k-points) on 16 vCPUs (AMD EPYC), summing to 2.0 min.", "r²SCAN relaxation (9 atoms, 320 k-points, 5 steps): 17 s on 4 vCPUs (AMD EPYC).", "r²SCAN relaxation (9 atoms, 648 k-points, 5 steps): 12 s on 16 vCPUs (AMD EPYC).", "r²SCAN single point with band energies (9 atoms, 320 k-points, bands at 159 k-points): 23 s on 4 vCPUs (AMD EPYC).", "r²SCAN single point with density of states (9 atoms, 192 k-points, 1,536-point k-mesh for the density of states): 19 s on 4 vCPUs (AMD EPYC).", "r²SCAN+SOC single point with density of states (9 atoms, 192 k-points, 1,536-point k-mesh for the density of states): 23 s on 16 vCPUs (AMD EPYC).", "Together these used 64 vCPU-minutes."]}}